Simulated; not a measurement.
{"formula": "Cs3CeBi2Se6", "space_group": "C2/m", "property": "magnetic ordering temperature, exchange couplings and magnons", "method": {"name": "r²SCAN linear response, with a classical Monte Carlo", "program": "The DFT code and UppASD 6.0.2", "known_error": "Our tests had too few crystals with such spins to give its error."}, "notes": ["These values belong to the calculated collinear order, which may well not be the real one, and another order would have others.", "The spins are turned slightly, with all the electrons free to relax, and the energy is mapped on E = −Σ J e·e over pairs of unit vectors, so a positive J favours parallel spins.", "The response is on a k-mesh of 80 points, with 132 empty bands and a smearing of 0.05 eV.", "The remaining notes are on the crystal's structure and ground state.", "r²SCAN leaves the 4f electron of trivalent Ce at the Fermi level, which can make an insulator a metal. A partly filled 4f shell has several states in r²SCAN, and a calculation can end in one that is up to 0.1 eV per atom above the lowest.", "The ground state's two gaps alone don't show whether spin–orbit coupling has inverted the bands.", "With spin–orbit coupling a gap in r²SCAN+rVV10 is usually too narrow, unless the bands are inverted, so it needn't be nearer the real one than the gap without.", "r²SCAN+rVV10 can choose the wrong magnetic order, or give one to a crystal that really has none."], "caution": "Some of these results are doubtful; see the notes after them.", "values": {"curie_temperature_K": null}, "structure": {"cell": {"a": 7.523, "b": 13.037, "c": 8.696, "beta": 106.74}, "sites": [["Cs", "2a", 0, 0, 0], ["Cs", "4g", 0, 0.3334, 0], ["Ce", "2d", 0, 0.5, 0.5], ["Bi", "4h", 0, 0.1668, 0.5], ["Se", "4i", 0.2283, 0, 0.6926], ["Se", "8j", 0.2325, 0.3318, 0.6934]], "relaxed_in": "r²SCAN+rVV10", "starting_structure": "a calculated one from the Alexandria database"}, "ground_state": {"method": "r²SCAN+rVV10", "program": "dft", "energy_above_hull_meV_per_atom": 0, "magnetic_order": "ferromagnetic", "kind_of_order_is_decided_in_this_method": false}, "notes_on_the_results": {"notes": ["Because of the f moments of Ce, none of the figures below is given as a value.", "In this calculation it is an insulator. Its spins are Ce 1.00 μB, with what they induce around them. Spin–orbit coupling is left out, and the functional describes the f moments of Ce badly, so what follows may be far from the truth.", "No coupling reaches 0.01 meV, so its spins are as good as free, and there are no values.", "In our tests this response put near neighbours' couplings up to about 4 meV too far in favour of the order that it started from. With couplings as weak as these, that can decide whether the order is stable, and raise its temperature and its magnons' energies and speeds.", "The remaining notes are on the crystal's structure and ground state.", "The magnetic order is undecided, since the lowest states are too close to rank with confidence.", "The magnetic order is in doubt, since the runs that ranked the orders may have filled the orbitals differently.", "Beside the open 4f shell of trivalent Ce, the gap in r²SCAN+rVV10 usually opens at the 4f levels, and one of this size was typically a third of HSE06's in our tests."]}, "run_times": {"this_property": ["r²SCAN single point (12 atoms, 40 k-points, spin-polarised, light settings): 70 s on 4 vCPUs (Intel Xeon).", "r²SCAN single point with exchange couplings (12 atoms, 80 k-points, spin-polarised): 4.1 min on 32 vCPUs (Intel Xeon).", "Together these used 2.3 vCPU-hours."]}}